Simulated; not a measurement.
{"formula": "CsLiMoO4", "space_group": "F-43m", "property": "dielectric response", "method": {"name": "r²SCAN perturbation theory, at 0 K", "program": "dft"}, "notes": ["The indices and the reflectance, at normal incidence, hold well below the gap and above the vibrations, and the polarisability is by Clausius and Mossotti's relation.", "Tensors have x along a and y in the plane of a and b, and a Born tensor is that of the atom at its site's listed position, with a row for each direction of the field.", "The listed frequencies are harmonic, at Γ and transverse, with each degenerate set given once, and a negative one is imaginary. Stability away from Γ wasn't calculated.", "The remaining notes are on the crystal's structure and ground state.", "A real form can lie above another if it is made at high pressure or temperature. DFT can also misrank two forms, as r²SCAN puts rutile above anatase, and hcp Co above bcc.", "In a wide-gap oxide of Ti, V, Nb, Ta, Mo or W, the gap in r²SCAN is typically 0 to 15% below the measured edge of absorption, by our tests."], "caution": "Some of these results are doubtful; see the notes after them.", "values": {"static_permittivity": null, "electronic_permittivity": 2.46, "ionic_permittivity": null, "refractive_index": 1.57, "principal_refractive_indices": [1.57, 1.57, 1.57], "birefringence": 0.0, "reflectance_below_the_gap": 0.049, "electronic_polarisability_Å3_per_formula_unit": 11.7, "static_permittivity_tensor": null, "electronic_permittivity_tensor": [[2.46, 0, 0], [0, 2.46, 0], [0, 0, 2.46]], "born_charges_e": [{"site": "Cs", "mean": 1.3}, {"site": "Li", "mean": 1.36}, {"site": "Mo", "mean": 3.4}, {"site": "O", "mean": -1.52, "tensor": [[-1.52, -0.73, -0.73], [-0.73, -1.52, -0.73], [-0.73, -0.73, -1.52]]}], "infrared_active_frequencies_cm-1": [47, 335, 475, 867], "permittivity_that_each_adds": null, "other_optical_frequencies_cm-1": [-72, 305, 962], "highest_polar_longitudinal_frequency_cm-1": 940}, "measured": ["The measured electronic permittivity is 2.47, from refractive indices by prism coupling, on a single crystal (Xu et al., National Science Review, 2020).", "Measured: electronic permittivity 2.468 (cubic, point group -43m, single crystal, prism coupling with Sellmeier fit).", "Measured: highest zone-centre phonon 925 cm⁻¹ (single crystal, stimulated Raman scattering)."], "structure": {"cell": {"a": 8.415}, "sites": [["Cs", "4a", 0, 0, 0], ["Li", "4c", 0.25, 0.25, 0.25], ["Mo", "4b", 0.5, 0.5, 0.5], ["O", "16e", 0.379, 0.379, 0.379]], "relaxed_in": "r²SCAN", "starting_structure": "a calculated one from the Materials Project"}, "ground_state": {"method": "r²SCAN", "program": "dft", "energy_above_hull_meV_per_atom": 7, "magnetic_order": "none"}, "notes_on_the_results": {"notes": ["The static permittivity is too unsure to count as a result. A vibration at Γ is imaginary, at 72i cm⁻¹, so in r²SCAN the crystal would distort, unless zero-point motion or heat holds it. The ions' response holds only at a minimum. Moving the atoms along the vibration at 72i cm⁻¹ would lower the space group to I-4, R3 or Cm, or further, depending on how its components are combined. As calculated, the static permittivity would be 7.79.", "The lowest optical vibration's kinetic energy is 100% O, and the highest one's 100% O.", "The remaining notes are on the crystal's structure and ground state.", "The crystal lies 7 meV per atom above another structure of this formula, one from OQMD in space group Cc."], "on_the_method": {"known_error": "In our tests against measurements, in r²SCAN, electronic permittivities under 5, in transition metals' compounds, were typically 10% off (4 crystals)."}}, "run_times": {"this_property": ["r²SCAN DFPT Γ-point phonons, permittivity and Born charges with their ground state (7 atoms, 4×4×4 k-mesh, further k-points of its own for the field's response): 27 s on 4 vCPUs (AMD EPYC)."]}}